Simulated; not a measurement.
{"step": "NO* → N* + O*", "face": "CsCl-type RuSi(110)", "about": "Part of a network of reactions for the thermal atomic layer deposition of RuSi on itself. The slab was cut from the crystal at rev-vdW-DF2's lattice (a = 2.931 Å), and is 6.3 Å thick, with its lowest 50% of atoms held and Ru and Si outermost. In rev-vdW-DF2 it had the lowest surface energy of 8 endings of 5 low-index faces that aren't polar, each in its smallest cell, at chemical potentials midway between those of the film's equilibria with its two neighbouring solids. In rev-vdW-DF2's tests of this slab with Cl, CO and an adatom, a finer k-mesh than the energies' moved an energy of adsorption by up to 0.03 eV (1.5%), a wider cell (where the site was the same) by 0.02 eV (1.1%), and more held layers by 0.04 eV (2.2%), where the percentages are of those energies' mean size. The film is taken to be this form of the crystal, though it may grow in another, or be amorphous.", "method": "Plane-wave PAW DFT in our DFT code. rev-vdW-DF2 made the structures and vibrations, from starts that learned potentials proposed, and r²SCAN+rVV10, optB88-vdW and RPBE are single points on those structures. optB88-vdW is close kin to rev-vdW-DF2, so their agreement shows little, and RPBE has no dispersion, so it binds large fragments too weakly. A star marks what is adsorbed. Each fragment is alone in its cell on a clean face, where a film that grows is crowded and rough. Energies are electronic, with no zero-point energy unless they say so. The slab is Ru32Si32, with its lowest 32 atoms held, in a cell of 0.97 nm² by 20 Å, with a dipole correction. Its k-mesh is 2×2 shifted for structures and 3×3 for energies, which are extrapolated from a Gaussian smearing of 0.2 eV. Each energy had a search for lower electronic states. rev-vdW-DF2's also tested for a magnet, and the other methods have spin only where it found one. Wavenumbers are with the slab held still, so by the reduced mass the stretch of a bond to one of its atoms is too low, by up to about half where that atom is much the lighter. Reactants and products are each at their lowest found, and apart, from runs that aren't among those timed here. Atoms count as bonded within 1.22 times the sum of their covalent radii plus 0.1 Å, and hollows of different stacking aren't told apart.", "search": "The learned potential PET-MAD began 18 scans and 40 guesses with the bonds half made, and refined the lowest, which it also tried at 24 other places. Another learned potential climbed from 32 copies of the lowest tops. DFT tried 1 of the lowest paths, and a lower one may exist. Moves between sites and conformers are taken to be faster than the step. One calculator jumped between all these structures, which is the likely cause of any warning on its trajectory's energy.", "known_errors": ["Against 15 barriers of small molecules on Ru, Rh, Ir and NiAl, derived from measurements (three are those of functionals that match molecular beams, one of them RPBE), the mean absolute error was 0.41 eV (46% of the mean size) in rev-vdW-DF2, 0.50 (55%) in r²SCAN+rVV10, 0.35 (39%) in optB88-vdW and 0.16 (18%) in RPBE. On average rev-vdW-DF2 put the 7 from the gas 0.56 eV (77%) too low, the 5 splittings on the surface 0.29 eV (31%) too low and the 3 recombinations 0.28 eV (22%) too high. In rev-vdW-DF2, 29 differences between them of over 0.2 eV (0.87 on average) were 58% off, and 86% had the right sign. So rev-vdW-DF2 missed our pass mark (0.2 eV and 25%, with differences under 50% off and 85% right in sign). RPBE met it. Trends between faces are barely tested. No measured case had a halogen, a precursor or a large ligand, or was on Mo or a silicide.", "A random 162 steps were searched again on PET-MAD alone, about three times as hard and from another seed. In rev-vdW-DF2 its top was over 0.1 eV lower (about 14% of a typical barrier) in 24, and that much higher in 11. Only 10 of the lower ones were converged saddles that lead to the products, and those were at most 0.5 eV lower.", "As a test of the program alone, VASP made r²SCAN+rVV10 single points on the same structures for 1099 steps of smaller fragments without spin. Its barriers differed from our DFT code's by a mean 0.004 eV (0.6% of their mean size), and by at most 0.03."], "outcome": "The top is a saddle that was converged on DFT's forces, with a negative curvature along its mode. DFT relaxations from its two sides gave the structures before and after it. Those could stop at 0.05 eV/Å, so either may be a shelf and no true minimum.", "top_above_the_reactants_eV": {"rev-vdW-DF2": 0.66, "r²SCAN+rVV10": 0.5, "optB88-vdW": 0.57, "RPBE": 1.09, "range": "0.59 eV, 84% of their mean size (0.16 eV without RPBE)"}, "reaction_energy_eV": {"rev-vdW-DF2": -1.68, "r²SCAN+rVV10": -2.02, "optB88-vdW": -1.77, "RPBE": -1.01, "range": "1.01 eV, 62% of their mean size (0.34 eV without RPBE)", "signs": "agree"}, "rates": {"about": "By transition-state theory, at kT/h over the highest in free energy of the top and the two sides, with no tunnelling, diffusion or count of equivalent paths. Where two fragments meet, a constant is per site, and is to be multiplied by both coverages. The adsorbate's atoms vibrate harmonically on a rigid slab, with imaginary modes and those under 50 cm⁻¹ raised to that, which understates the entropy of what is loosely bound.", "°C": [200, 300, 400], "forward": {"rev-vdW-DF2_zero_point_change_to_the_top_eV": -0.07, "rev-vdW-DF2_prefactor_over_the_top_at_300_°C_per_s": "5.8e+11", "log10_rate_constant_per_s": {"rev-vdW-DF2": [5.5, 6.6, 7.4], "r²SCAN+rVV10": [7.1, 7.9, 8.5], "optB88-vdW": [6.3, 7.3, 8.0], "RPBE": [0.8, 2.7, 4.1], "range": [6.3, 5.2, 4.4], "range_without_RPBE": [1.6, 1.3, 1.1]}}, "backward": {"rev-vdW-DF2_zero_point_change_to_the_top_eV": -0.04, "rev-vdW-DF2_prefactor_over_the_top_at_300_°C_per_s": "1.1e+13", "log10_rate_constant_per_s": {"rev-vdW-DF2": [-11.4, -7.1, -4.0], "r²SCAN+rVV10": [-13.3, -8.7, -5.4], "optB88-vdW": [-11.6, -7.2, -4.2], "RPBE": [-8.9, -5.1, -2.3], "range": [4.4, 3.6, 3.1], "range_without_RPBE": [1.9, 1.6, 1.4]}}}, "in_rev-vdW-DF2": {"apart": {"NO*": "N to 1 Ru", "N*": "N to 2 Ru and 1 Si", "O*": "O to 2 Ru and 1 Si"}, "along_the_path": {"before": {"eV_against_the_top_on_the_structures_mesh": -0.03, "parting_N1–O2_Å": 1.53, "bonded": "N to 1 Ru and 1 Si; O to 1 Ru and 1 Si"}, "top": {"eV_against_the_top_on_the_structures_mesh": 0.0, "parting_N1–O2_Å": 1.7, "bonded": "N to 1 Ru and 1 Si; O to 1 Ru and 1 Si"}, "after": {"eV_against_the_top_on_the_structures_mesh": -2.42, "parting_N1–O2_Å": 3.55, "bonded": "N to 2 Ru and 1 Si; O to 2 Ru and 1 Si"}}, "at_the_top": {"bonds_to_the_slab_Å": {"N1–Si(s)": [1.77], "N1–Ru(s)": [2.0], "O2–Si(s)": [1.72], "O2–Ru(s)": [2.25]}, "own_bonds_Å": {"N1–O2": 1.7}, "bader_charge_e": -2.0, "bader_charges_e": {"N1": -0.98, "O2": -1.02}, "work_function_eV": {"clean": 5.14, "with_it": 5.42}, "d_band_centre_of_the_bonded_atoms_when_clean_eV": -1.33, "largest_move_of_a_slab_atom_Å": 0.26, "wavenumbers_cm-1": "310i 280 299 436 566 607", "structure_Å": "N1 0.00 0.00 1.17; O2 -0.30 1.66 1.31; Si(s) -1.27 -0.46 0.03; Ru(s) 1.51 -0.39 -0.08; Si(s) 0.73 2.17 0.04; Ru(s) -1.95 2.18 -0.12"}}, "run_times": ["a search for a fragment's poses with the learned potential PET-MAD (66 atoms): 197 s on 16 vCPUs (Intel Xeon).", "a search for a step's saddles with the learned potential PET-MAD (66 atoms): 395 s on 16 vCPUs (Intel Xeon).", "rev-vdW-DF2 search for a saddle and its ends in our DFT code, with the learned potential PET-MAD choosing the steps (66 atoms): 233 s on 16 vCPUs (AMD EPYC).", "rev-vdW-DF2 relaxation of a slab in our DFT code (64 atoms): 22 s on 16 vCPUs (AMD EPYC).", "rev-vdW-DF2 single point on a slab in our DFT code, with a search for lower electronic states, 3 runs (64 to 66 atoms): 17 to 333 s each on 16 vCPUs (AMD EPYC, Intel Xeon).", "r²SCAN+rVV10 single point on a slab in our DFT code, with a search for lower electronic states, 2 runs (64 to 66 atoms): 92 to 117 s each on 16 vCPUs (AMD EPYC, Intel Xeon).", "optB88-vdW single point on a slab in our DFT code, with a search for lower electronic states, 2 runs (64 to 66 atoms): 24 to 28 s each on 16 vCPUs (AMD EPYC).", "RPBE single point on a slab in our DFT code, with a search for lower electronic states, 2 runs (64 to 66 atoms): 24 to 58 s each on 16 vCPUs (AMD EPYC, Intel Xeon).", "searches for saddles and their ends with a learned potential, and not DFT (66 atoms): 12 s on one shared H100.", "rev-vdW-DF2 force constants of an adsorbate by finite differences in our DFT code (66 atoms): 83 s on 16 vCPUs (AMD EPYC)."]}